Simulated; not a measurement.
{"formula": "ZrSi", "space_group": "Cmcm", "property": "dilute substitutional solute", "of": {"solute": "Sb"}, "method": {"name": "r²SCAN supercell, relaxed in a fixed cell and corrected for its strain", "program": "dft", "known_error": "In pure non-magnetic metals, plain r²SCAN missed 22 measured heats of solution by 0.13 eV on average and up to 0.5, 32 changes of volume by 0.6 Å³ and up to 3.8, with transition metals' the worst, and 18 bindings with a vacancy by 0.07 eV and up to 0.2, and all three heats at saturation were 0.3 to 0.7 eV too high; no compound was checked."}, "notes": ["One atom of Sb took the place of one of Si or Zr in a supercell of 48 atoms that repeats every 9.9 Å, and the atoms were relaxed in the fixed cell. Each of two unlike sites was calculated."], "structure": {"cell": {"a": 3.768, "b": 9.945, "c": 3.761}, "sites": [["Zr", "4c", 0, 0.1451, 0.25], ["Si", "4c", 0, 0.4221, 0.25]], "relaxed_in": "r²SCAN", "starting_structure": "a measured one from the Crystallography Open Database"}, "values": {"replaces": "Si", "heat_of_solution_from_its_element_eV": 0.5, "chemical_potential_of_the_replaced_atom_for_that_heat_from_its_element_eV": -1.24, "heat_of_solution_at_saturation_eV": 1.41, "change_of_volume_Å3_per_solute_atom": 10.3}, "ground_state": {"method": "r²SCAN", "program": "dft", "energy_above_hull_meV_per_atom": 0, "magnetic_order": "none"}, "notes_on_the_results": {"notes": ["Its heat of solution on Si is 0.50 eV, counted from rhombohedral Sb (space group R-3m). That is for the growth of the host that favours the solute most, with a chemical potential, counted from the element at 0 K, of −1.24 eV for Si, in equilibrium with solid Zr₅Si₄ from the Materials Project. The heat would be 2.54 eV on Zr, in the growth that favours each. So those differences needn't be site preferences. The Sb prefers the site of Si to that of Zr by 3.28 eV where the host is grown poorest in Si, and the site of Si to that of Zr by 0.82 eV where it is poorest in Zr. At saturation the heat on Si is 1.41 eV, with chemical potentials, counted from the elements at 0 K, of −0.28 eV for Sb and −0.62 eV for Si, in equilibrium with solid ZrSb from the Materials Project. The higher the heat at saturation, the less dissolves.", "With the Sb on Si, relaxing moves the nearest atoms: 2 Si by 0.13 Å outwards; 7 Zr by 0.08 Å outwards on average. The Sb ends 0.08 Å off the site, and as nearest neighbours has 2 Si at 2.61 Å and 7 Zr at 2.79 to 2.99 Å. By the cell's stress and the host's bulk modulus, each atom of Sb would swell the crystal by 10.3 Å³, or 58% of a mean atom's volume. For the fixed cell's strain, 0.04 eV has been taken off its energy there. This state has no moments, and no run started with one on the solute.", "On Zr the Sb would change the volume by +8.1 Å³, and has 7 Si at 2.54 to 3.31 Å and 4 Zr at 3.09 Å.", "No site between the atoms was calculated. Each cell was relaxed again after the Sb had been pushed 0.3 Å off its place, so that no symmetry could hold it. That gained no more than 0.02 eV. A lower form may still have been missed. Zero-point motion and the entropy of vibrations are left out."]}, "run_times": {"this_property": ["Choice of a supercell: 5 s on 16 vCPUs (AMD EPYC).", "r²SCAN single point (4 atoms, 2,304 k-points): 5 s on 16 vCPUs (AMD EPYC).", "r²SCAN single point, 6 runs: from 8 s (4 atoms, 2,304 k-points) to 15 min (48 atoms, 192 k-points) on 4 vCPUs, summing to 23 min.", "r²SCAN relaxation in a fixed cell, 2 runs (48 atoms, 3×3×3 k-mesh): 25 s (6 steps) and 28 s (5 steps) on 16 vCPUs.", "r²SCAN relaxation in a fixed cell, 2 runs (48 atoms, 3×3×3 k-mesh, 4 steps): 56 to 62 s each on 4 vCPUs (Intel Xeon 6975P-C).", "r²SCAN relaxation in a fixed cell, 2 runs (48 atoms, 3×3×3 k-mesh, 5 steps): 40 to 42 s each on 16 vCPUs (AMD EPYC).", "Together these used 2.3 vCPU-hours.", "Its runs, timed or not, include those on the perfect crystal, but not any shared ones behind its elements' energies and its competing phases."]}}